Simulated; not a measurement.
{"series": "on GaAs(110), with one OH on each top Ga and one H on each top As: M(NMe₂)₄ binds at O–H and loses NMe₂ as HNMe₂", "what_changes": "the central atom M", "about": "These values are gathered from the members' own records, and the series may have further members that aren't given here. A pair of members is compared in the methods that have both. The methods disagree on it if two put it in opposite orders, each by more than any stated margin, and it's otherwise too close to tell if one is within that margin. Signs are counted likewise. A percentage is null where the mean size is within the margin. Agreement between methods doesn't show that they're right.", "quantities": [{"quantity": "the barrier from the lowest earlier minimum on the surface to the saddle, in eV", "methods_and_checks": ["Plane-wave PAW DFT on slabs in the DFT code, with no zero-point terms. A learned potential proposed the structures, r²SCAN+rVV10 converged them, and any other method is a single point on those. This sort of step missed our check against measurements. Against 4 measured apparent activation energies, of silanes with silica's OH and of water with Al–CH₃, with zero-point terms added, r²SCAN+rVV10 was off by 0.27 eV on average (31% of their mean size), and too low in 2. On the same structures the error was 0.26 eV (30%) in HSE06-D3(BJ), 0.28 eV (33%) in rev-vdW-DF2, 0.48 eV (56%) in RPBE. Of 5 differences over 0.3 eV between those cases, r²SCAN+rVV10 had the right sign in 3, and was off by 0.45 eV (55%) on average. One reference was measured in supercritical CO₂, and one is our slope through two measured rates. No barrier of a metal precursor, or on a nitride, was checked. As a rough test of energies, one molecule's ligand exchanges in r²SCAN+rVV10 released this share of a whole cycle's measured heat, which includes the film's condensation: 72% for Al₂O₃. RPBE has no dispersion term, so can put a state that dispersion binds, as it does a large adsorbed molecule, far too high. The methods' agreement is therefore also counted without it."], "members": [{"member": "Hf", "note": "Its own record lists a doubt. ", "r²SCAN+rVV10": 0.05, "HSE06-D3(BJ)": 0.04, "rev-vdW-DF2": 0.01, "RPBE": 0.04, "ωB97M-V": 0.05}, {"member": "Ti", "note": "Its own record lists a doubt. Its largest rise ends at a product far above its lowest.", "r²SCAN+rVV10": 0.24, "HSE06-D3(BJ)": 0.28, "rev-vdW-DF2": 0.23, "RPBE": 0.65, "ωB97M-V": 0.37}], "agreement": {"margin": 0.03, "all methods but RPBE": {"on_each_member's_sign": {"agree": 1, "disagree": 0, "too_close_to_tell": 1}, "on_each_pair's_order": {"agree": 1, "disagree": 0}}, "all methods": {"on_each_member's_sign": {"agree": 1, "disagree": 0, "too_close_to_tell": 1}, "on_each_pair's_order": {"agree": 1, "disagree": 0}}, "HSE06-D3(BJ) against r²SCAN+rVV10": {"on_each_member's_sign": {"agree": 2, "disagree": 0}, "on_each_pair's_order": {"agree": 1, "disagree": 0}, "mean_difference": 0.015, "mean_absolute_difference_as_percent_of_the_mean_size": 17.2, "mean_absolute_difference_in_changes_between_members_as_percent_of_their_mean_size": 26.3}, "rev-vdW-DF2 against r²SCAN+rVV10": {"on_each_member's_sign": {"agree": 1, "disagree": 0, "too_close_to_tell": 1}, "on_each_pair's_order": {"agree": 1, "disagree": 0}, "mean_difference": -0.025, "mean_absolute_difference_as_percent_of_the_mean_size": 17.2, "mean_absolute_difference_in_changes_between_members_as_percent_of_their_mean_size": 15.8}, "ωB97M-V against r²SCAN+rVV10": {"on_each_member's_sign": {"agree": 2, "disagree": 0}, "on_each_pair's_order": {"agree": 1, "disagree": 0}, "mean_difference": 0.065, "mean_absolute_difference_as_percent_of_the_mean_size": 44.8, "mean_absolute_difference_in_changes_between_members_as_percent_of_their_mean_size": 68.4}, "RPBE against r²SCAN+rVV10": {"on_each_member's_sign": {"agree": 2, "disagree": 0}, "on_each_pair's_order": {"agree": 1, "disagree": 0}, "mean_difference": 0.2, "mean_absolute_difference_as_percent_of_the_mean_size": 144.8, "mean_absolute_difference_in_changes_between_members_as_percent_of_their_mean_size": 221.1}}}, {"quantity": "the largest rise on the whole way from the reactants to the products, any desorption included, in eV", "methods_and_checks": ["Plane-wave PAW DFT on slabs in the DFT code, with no zero-point terms. A learned potential proposed the structures, r²SCAN+rVV10 converged them, and any other method is a single point on those. This sort of step missed our check against measurements. Against 4 measured apparent activation energies, of silanes with silica's OH and of water with Al–CH₃, with zero-point terms added, r²SCAN+rVV10 was off by 0.27 eV on average (31% of their mean size), and too low in 2. On the same structures the error was 0.26 eV (30%) in HSE06-D3(BJ), 0.28 eV (33%) in rev-vdW-DF2, 0.48 eV (56%) in RPBE. Of 5 differences over 0.3 eV between those cases, r²SCAN+rVV10 had the right sign in 3, and was off by 0.45 eV (55%) on average. One reference was measured in supercritical CO₂, and one is our slope through two measured rates. No barrier of a metal precursor, or on a nitride, was checked. As a rough test of energies, one molecule's ligand exchanges in r²SCAN+rVV10 released this share of a whole cycle's measured heat, which includes the film's condensation: 72% for Al₂O₃. RPBE has no dispersion term, so can put a state that dispersion binds, as it does a large adsorbed molecule, far too high. The methods' agreement is therefore also counted without it."], "members": [{"member": "Hf", "note": "Its own record lists a doubt. ", "r²SCAN+rVV10": 0.69, "HSE06-D3(BJ)": 0.57, "rev-vdW-DF2": 0.59, "RPBE": 0.88, "ωB97M-V": 0.72}, {"member": "Ti", "note": "Its own record lists a doubt. Its largest rise ends at a product far above its lowest.", "r²SCAN+rVV10": 0.26, "HSE06-D3(BJ)": 0.28, "rev-vdW-DF2": 0.23, "RPBE": 1.2, "ωB97M-V": 0.37}], "agreement": {"margin": 0.03, "all methods but RPBE": {"on_each_member's_sign": {"agree": 2, "disagree": 0}, "on_each_pair's_order": {"agree": 1, "disagree": 0}}, "all methods": {"on_each_member's_sign": {"agree": 2, "disagree": 0}, "on_each_pair's_order": {"agree": 0, "disagree": 1}}, "HSE06-D3(BJ) against r²SCAN+rVV10": {"on_each_member's_sign": {"agree": 2, "disagree": 0}, "on_each_pair's_order": {"agree": 1, "disagree": 0}, "mean_difference": -0.05, "mean_absolute_difference_as_percent_of_the_mean_size": 14.7, "mean_absolute_difference_in_changes_between_members_as_percent_of_their_mean_size": 32.6}, "rev-vdW-DF2 against r²SCAN+rVV10": {"on_each_member's_sign": {"agree": 2, "disagree": 0}, "on_each_pair's_order": {"agree": 1, "disagree": 0}, "mean_difference": -0.065, "mean_absolute_difference_as_percent_of_the_mean_size": 13.7, "mean_absolute_difference_in_changes_between_members_as_percent_of_their_mean_size": 16.3}, "ωB97M-V against r²SCAN+rVV10": {"on_each_member's_sign": {"agree": 2, "disagree": 0}, "on_each_pair's_order": {"agree": 1, "disagree": 0}, "mean_difference": 0.07, "mean_absolute_difference_as_percent_of_the_mean_size": 14.7, "mean_absolute_difference_in_changes_between_members_as_percent_of_their_mean_size": 18.6}, "RPBE against r²SCAN+rVV10": {"on_each_member's_sign": {"agree": 2, "disagree": 0}, "on_each_pair's_order": {"agree": 0, "disagree": 1}, "mean_difference": 0.565, "mean_absolute_difference_as_percent_of_the_mean_size": 118.9, "mean_absolute_difference_in_changes_between_members_as_percent_of_their_mean_size": 174.4}}}, {"quantity": "the saddle's energy from the gas, in eV", "methods_and_checks": ["Plane-wave PAW DFT on slabs in the DFT code, with no zero-point terms. A learned potential proposed the structures, r²SCAN+rVV10 converged them, and any other method is a single point on those. This sort of step missed our check against measurements. Against 4 measured apparent activation energies, of silanes with silica's OH and of water with Al–CH₃, with zero-point terms added, r²SCAN+rVV10 was off by 0.27 eV on average (31% of their mean size), and too low in 2. On the same structures the error was 0.26 eV (30%) in HSE06-D3(BJ), 0.28 eV (33%) in rev-vdW-DF2, 0.48 eV (56%) in RPBE. Of 5 differences over 0.3 eV between those cases, r²SCAN+rVV10 had the right sign in 3, and was off by 0.45 eV (55%) on average. One reference was measured in supercritical CO₂, and one is our slope through two measured rates. No barrier of a metal precursor, or on a nitride, was checked. As a rough test of energies, one molecule's ligand exchanges in r²SCAN+rVV10 released this share of a whole cycle's measured heat, which includes the film's condensation: 72% for Al₂O₃. RPBE has no dispersion term, so can put a state that dispersion binds, as it does a large adsorbed molecule, far too high. The methods' agreement is therefore also counted without it."], "members": [{"member": "Hf", "note": "Its own record lists a doubt. ", "r²SCAN+rVV10": -1.23, "HSE06-D3(BJ)": -1.26, "rev-vdW-DF2": -1.05, "RPBE": 0.88, "ωB97M-V": -1.17}, {"member": "Ti", "note": "Its own record lists a doubt. Its largest rise ends at a product far above its lowest.", "r²SCAN+rVV10": -0.79, "HSE06-D3(BJ)": -0.78, "rev-vdW-DF2": -0.64, "RPBE": 1.2, "ωB97M-V": -0.66}], "agreement": {"margin": 0.03, "all methods but RPBE": {"on_each_member's_sign": {"agree": 2, "disagree": 0}, "on_each_pair's_order": {"agree": 1, "disagree": 0}}, "all methods": {"on_each_member's_sign": {"agree": 0, "disagree": 2}, "on_each_pair's_order": {"agree": 1, "disagree": 0}}, "HSE06-D3(BJ) against r²SCAN+rVV10": {"on_each_member's_sign": {"agree": 2, "disagree": 0}, "on_each_pair's_order": {"agree": 1, "disagree": 0}, "mean_difference": -0.01, "mean_absolute_difference_as_percent_of_the_mean_size": 2.0, "mean_absolute_difference_in_changes_between_members_as_percent_of_their_mean_size": 9.1}, "rev-vdW-DF2 against r²SCAN+rVV10": {"on_each_member's_sign": {"agree": 2, "disagree": 0}, "on_each_pair's_order": {"agree": 1, "disagree": 0}, "mean_difference": 0.165, "mean_absolute_difference_as_percent_of_the_mean_size": 16.3, "mean_absolute_difference_in_changes_between_members_as_percent_of_their_mean_size": 6.8}, "ωB97M-V against r²SCAN+rVV10": {"on_each_member's_sign": {"agree": 2, "disagree": 0}, "on_each_pair's_order": {"agree": 1, "disagree": 0}, "mean_difference": 0.095, "mean_absolute_difference_as_percent_of_the_mean_size": 9.4, "mean_absolute_difference_in_changes_between_members_as_percent_of_their_mean_size": 15.9}, "RPBE against r²SCAN+rVV10": {"on_each_member's_sign": {"agree": 0, "disagree": 2}, "on_each_pair's_order": {"agree": 1, "disagree": 0}, "mean_difference": 2.05, "mean_absolute_difference_as_percent_of_the_mean_size": 203.0, "mean_absolute_difference_in_changes_between_members_as_percent_of_their_mean_size": 27.3}}}, {"quantity": "the adsorption energy, in eV", "methods_and_checks": ["Plane-wave PAW DFT on slabs in the DFT code, with no zero-point terms. A learned potential proposed the structures, r²SCAN+rVV10 converged them, and any other method is a single point on those. This sort of step missed our check against measurements. Against 4 measured apparent activation energies, of silanes with silica's OH and of water with Al–CH₃, with zero-point terms added, r²SCAN+rVV10 was off by 0.27 eV on average (31% of their mean size), and too low in 2. On the same structures the error was 0.26 eV (30%) in HSE06-D3(BJ), 0.28 eV (33%) in rev-vdW-DF2, 0.48 eV (56%) in RPBE. Of 5 differences over 0.3 eV between those cases, r²SCAN+rVV10 had the right sign in 3, and was off by 0.45 eV (55%) on average. One reference was measured in supercritical CO₂, and one is our slope through two measured rates. No barrier of a metal precursor, or on a nitride, was checked. As a rough test of energies, one molecule's ligand exchanges in r²SCAN+rVV10 released this share of a whole cycle's measured heat, which includes the film's condensation: 72% for Al₂O₃. RPBE has no dispersion term, so can put a state that dispersion binds, as it does a large adsorbed molecule, far too high. The methods' agreement is therefore also counted without it."], "members": [{"member": "Hf", "note": "Its own record lists a doubt. ", "r²SCAN+rVV10": -1.28, "HSE06-D3(BJ)": -1.3, "rev-vdW-DF2": -1.06, "RPBE": 0.85, "ωB97M-V": -1.23}, {"member": "Ti", "note": "Its own record lists a doubt. Its largest rise ends at a product far above its lowest.", "r²SCAN+rVV10": -1.03, "HSE06-D3(BJ)": -1.06, "rev-vdW-DF2": -0.87, "RPBE": 0.54, "ωB97M-V": -1.03}], "agreement": {"margin": 0.03, "all methods but RPBE": {"on_each_member's_sign": {"agree": 2, "disagree": 0}, "on_each_pair's_order": {"agree": 1, "disagree": 0}}, "all methods": {"on_each_member's_sign": {"agree": 0, "disagree": 2}, "on_each_pair's_order": {"agree": 0, "disagree": 1}}, "HSE06-D3(BJ) against r²SCAN+rVV10": {"on_each_member's_sign": {"agree": 2, "disagree": 0}, "on_each_pair's_order": {"agree": 1, "disagree": 0}, "mean_difference": -0.025, "mean_absolute_difference_as_percent_of_the_mean_size": 2.2, "mean_absolute_difference_in_changes_between_members_as_percent_of_their_mean_size": 4.0}, "rev-vdW-DF2 against r²SCAN+rVV10": {"on_each_member's_sign": {"agree": 2, "disagree": 0}, "on_each_pair's_order": {"agree": 1, "disagree": 0}, "mean_difference": 0.19, "mean_absolute_difference_as_percent_of_the_mean_size": 16.5, "mean_absolute_difference_in_changes_between_members_as_percent_of_their_mean_size": 24.0}, "ωB97M-V against r²SCAN+rVV10": {"on_each_member's_sign": {"agree": 2, "disagree": 0}, "on_each_pair's_order": {"agree": 1, "disagree": 0}, "mean_difference": 0.025, "mean_absolute_difference_as_percent_of_the_mean_size": 2.2, "mean_absolute_difference_in_changes_between_members_as_percent_of_their_mean_size": 20.0}, "RPBE against r²SCAN+rVV10": {"on_each_member's_sign": {"agree": 0, "disagree": 2}, "on_each_pair's_order": {"agree": 0, "disagree": 1}, "mean_difference": 1.85, "mean_absolute_difference_as_percent_of_the_mean_size": 160.2, "mean_absolute_difference_in_changes_between_members_as_percent_of_their_mean_size": 224.0}}}, {"quantity": "the reaction energy, in eV", "methods_and_checks": ["Plane-wave PAW DFT on slabs in the DFT code, with no zero-point terms. A learned potential proposed the structures, r²SCAN+rVV10 converged them, and any other method is a single point on those. This sort of step missed our check against measurements. Against 4 measured apparent activation energies, of silanes with silica's OH and of water with Al–CH₃, with zero-point terms added, r²SCAN+rVV10 was off by 0.27 eV on average (31% of their mean size), and too low in 2. On the same structures the error was 0.26 eV (30%) in HSE06-D3(BJ), 0.28 eV (33%) in rev-vdW-DF2, 0.48 eV (56%) in RPBE. Of 5 differences over 0.3 eV between those cases, r²SCAN+rVV10 had the right sign in 3, and was off by 0.45 eV (55%) on average. One reference was measured in supercritical CO₂, and one is our slope through two measured rates. No barrier of a metal precursor, or on a nitride, was checked. As a rough test of energies, one molecule's ligand exchanges in r²SCAN+rVV10 released this share of a whole cycle's measured heat, which includes the film's condensation: 72% for Al₂O₃. RPBE has no dispersion term, so can put a state that dispersion binds, as it does a large adsorbed molecule, far too high. The methods' agreement is therefore also counted without it."], "members": [{"member": "Hf", "note": "Its own record lists a doubt. ", "r²SCAN+rVV10": -1.38, "HSE06-D3(BJ)": -1.49, "rev-vdW-DF2": -1.22, "RPBE": -0.2, "ωB97M-V": -1.42}, {"member": "Ti", "note": "Its own record lists a doubt. Its largest rise ends at a product far above its lowest.", "r²SCAN+rVV10": -1.82, "HSE06-D3(BJ)": -1.79, "rev-vdW-DF2": -1.65, "RPBE": -0.29, "ωB97M-V": -1.85}], "agreement": {"margin": 0.03, "all methods but RPBE": {"on_each_member's_sign": {"agree": 2, "disagree": 0}, "on_each_pair's_order": {"agree": 1, "disagree": 0}}, "all methods": {"on_each_member's_sign": {"agree": 2, "disagree": 0}, "on_each_pair's_order": {"agree": 1, "disagree": 0}}, "HSE06-D3(BJ) against r²SCAN+rVV10": {"on_each_member's_sign": {"agree": 2, "disagree": 0}, "on_each_pair's_order": {"agree": 1, "disagree": 0}, "mean_difference": -0.04, "mean_absolute_difference_as_percent_of_the_mean_size": 4.4, "mean_absolute_difference_in_changes_between_members_as_percent_of_their_mean_size": 31.8}, "rev-vdW-DF2 against r²SCAN+rVV10": {"on_each_member's_sign": {"agree": 2, "disagree": 0}, "on_each_pair's_order": {"agree": 1, "disagree": 0}, "mean_difference": 0.165, "mean_absolute_difference_as_percent_of_the_mean_size": 10.3, "mean_absolute_difference_in_changes_between_members_as_percent_of_their_mean_size": 2.3}, "ωB97M-V against r²SCAN+rVV10": {"on_each_member's_sign": {"agree": 2, "disagree": 0}, "on_each_pair's_order": {"agree": 1, "disagree": 0}, "mean_difference": -0.035, "mean_absolute_difference_as_percent_of_the_mean_size": 2.2, "mean_absolute_difference_in_changes_between_members_as_percent_of_their_mean_size": 2.3}, "RPBE against r²SCAN+rVV10": {"on_each_member's_sign": {"agree": 2, "disagree": 0}, "on_each_pair's_order": {"agree": 1, "disagree": 0}, "mean_difference": 1.35, "mean_absolute_difference_as_percent_of_the_mean_size": 84.7, "mean_absolute_difference_in_changes_between_members_as_percent_of_their_mean_size": 79.5}}}]}